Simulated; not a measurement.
{"formula": "Nb2AuGa", "space_group": "P4/mmm", "property": "relaxed structure and formation energy", "method": {"name": "r²SCAN", "program": "our DFT code", "known_error": "On alloys and other crystals with few anions or none in our tests, it missed measured formation enthalpies by 0.05 eV per atom and volumes by 1.5% on average. Its competing phases and elements may have used any of our builds. Put on one zero, their energies agreed within 0.13 meV per atom in nine of ten, but about one magnetic run in fifty ended in another state."}, "notes": ["A learned potential took the relaxation's first steps, and DFT finished it. No distortion of lower symmetry was looked for, except any that an order of spins or orbitals brings, so the crystal may be unstable against one.", "The values with spin–orbit coupling rest on a further run, with no atom moved. All the others leave it out. In our tests on six compounds, our DFT code and VASP differed by 0.01 eV per atom on average in the coupling's effect on the formation energy.", "The hull is built from a list of measured and predicted phases of these elements, in the same method. Most of those were relaxed by a learned potential and then loosely by DFT, which in a few left the potential's cell as it was.", "In our tests the cohesive energies of 22 transition metals missed by 0.4 eV per atom on average, and a compound carries its elements' errors in proportion.", "The states at the Fermi level are averaged over about 0.1 eV.", "The formation energy is relative to bcc Nb, fcc Au and α-Ga.", "Our list of phases has no other structure of this formula, so none was compared."], "structure": {"cell": {"a": 3.959, "c": 4.303}, "sites": [["Nb", "2e", 0, 0.5, 0.5], ["Au", "1a", 0, 0, 0], ["Ga", "1c", 0.5, 0.5, 0]], "relaxed_in": "r²SCAN", "before_relaxation": {"source": "a calculated one from the Alexandria database", "space_group": "P4/mmm", "cell": {"a": 3.992, "c": 4.331}, "sites": [["Nb", "2e", 0, 0.5, 0.5], ["Au", "1a", 0, 0, 0], ["Ga", "1c", 0.5, 0.5, 0]]}}, "values": {"formation_energy_eV_per_atom": -0.269, "energy_above_hull_meV_per_atom": 74, "cohesive_energy_eV_per_atom": 5.05, "band_gap_eV": 0.0, "states_at_fermi_level_per_eV_per_atom": 0.61, "unenhanced_sommerfeld_coefficient_mJ_per_K2_per_mol_of_atoms": 1.43, "density_g_per_cm3": 11.14, "volume_Å3_per_atom": 16.86, "magnetic_order": "none", "formation_energy_with_spin_orbit_eV_per_atom": -0.294, "band_gap_with_spin_orbit_eV": 0.0, "states_at_fermi_level_with_spin_orbit_per_eV_per_atom": 0.61, "dimensions_of_bonding": 3, "is_polar": false, "nearest_neighbours_Å": {"Au–Ga": 2.8, "Nb–Nb": 2.8}, "neighbours": {"Nb": "4 Nb at 2.80 Å, 4 Au at 2.92 Å and 4 Ga at 2.92 Å [cuboctahedron]", "Au": "4 Ga at 2.80 Å and 8 Nb at 2.92 Å [cuboctahedron]", "Ga": "4 Au at 2.80 Å and 8 Nb at 2.92 Å [cuboctahedron]"}, "shortest_distances_of_other_pairs_Å": {"Au–Au": 3.96, "Ga–Ga": 3.96}, "lowest_mixture_of_other_formulas": [{"formula": "Nb3Ga2", "space_group": "P4/mbm", "share_of_atoms": 0.625, "formation_energy_eV_per_atom": -0.449, "structure_is_from": "the Materials Project"}, {"formula": "NbAu2", "space_group": "P6/mmm", "share_of_atoms": 0.375, "formation_energy_eV_per_atom": -0.168, "structure_is_from": "the Materials Project"}], "energy_above_that_mixture_meV_per_atom": 74}, "notes_on_the_results": {"notes": ["No lower state came from starting with parallel or opposed spins."]}, "run_times": {"relaxation_and_ground_state": ["The learned potential PET-MAD, first guess at the structure, which DFT may not use (4 atoms): 11 s on 4 vCPUs (Intel Xeon).", "Our DFT code, r²SCAN single point, 12 runs: from 4 s (4 atoms, 490 k-points, light settings) to 13 s (8 atoms, 245 k-points, spin-polarised, light settings) on 4 vCPUs (AMD EPYC), summing to 98 s.", "Our DFT code, r²SCAN relaxation (4 atoms, 588 k-points, 5 steps): 7 s on 4 vCPUs (AMD EPYC).", "Our DFT code, r²SCAN relaxation (4 atoms, 3,136 k-points, 5 steps): 11 s on 16 vCPUs (AMD EPYC).", "Our DFT code, r²SCAN single point with band energies (4 atoms, 600 k-points, bands at 273 k-points): 10 s on 4 vCPUs (AMD EPYC).", "Our DFT code, r²SCAN single point with density of states (4 atoms, 2,048 k-points): 16 s on 4 vCPUs (AMD EPYC).", "Our DFT code, r²SCAN+SOC single point with density of states (4 atoms, 2,048 k-points): 14 s on 16 vCPUs (AMD EPYC).", "Together these used 16 vCPU-minutes."]}}